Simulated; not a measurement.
{"formula": "Ca4PrO(BO3)3", "space_group": "Cm", "property": "relaxed structure and ground state", "method": {"name": "r²SCAN+rVV10", "program": "our DFT code", "in_general": "The crystal is relaxed with density functional theory in our DFT code, a plane-wave PAW code, using r²SCAN+rVV10, with spin. That is r²SCAN, a meta-GGA functional, with the nonlocal rVV10 term for dispersion forces. DFT starts from a learned potential's guess (PET-MAD or PET-OMat) where that lies near the starting structure, and from the starting structure too where the guess goes far. A few collinear magnetic orders are tried wherever a moment survives, and the relaxation keeps the starting symmetry unless such an order lowers it. All this is at 0 K, for perfectly ordered crystals, without zero-point energy, spin–orbit coupling or a Hubbard U.", "caveats": ["Holding 4f in the core leaves false steps in formation energy. Beyond La's own error against measurement, our sesquioxides in plain r²SCAN are bound too weakly by 0.4 eV for each Pr, 0.25 for Nd and 0.1 for Sm, and too strongly by up to 0.1 for Tb to Er and 0.2 for Tm.", "The steps are smaller in alloys. The energy above competing phases mostly cancels these steps. A frozen 4f shell overstates the lanthanides' contraction. In our r²SCAN tests against measured cells, insulators' volumes were typically 2% too large with Pr or Nd and 1 to 2% too small with Dy to Tm, against 0.5% too large with Y, La or Lu.", "Pr's filled 4f level can really lie above the anions' bands, and narrow the gap greatly. Pr₂O₃'s measured optical gap is 3.9 eV (quoted by Boust et al., arXiv:2110.00400), while in our test HSE06 gave 5.3 with that shell frozen.", "Our PAW files hold the 4f electrons of Pr in the core, as those of a trivalent ion, so its 4f moments and levels are left out unless a method treats that shell by name."]}, "notes": ["Pr is calculated as trivalent, with its 4f electrons held in the core, so their moment and levels are left out. Its PAW file is pslibrary's, regenerated by Quantum ESPRESSO 7.5's atomic code with an added f projector that was set by agreement with VASP."], "structure": {"cell": {"a": 8.112, "b": 15.944, "c": 3.604, "beta": 101.37}, "sites": [["Ca", "4b", 0, 0.1138, 0], ["Ca", "4b", 0.1277, 0.3179, 0.335], ["Pr", "2a", 0.3547, 0, 0.6647], ["B", "2a", 0.7399, 0, 0.375], ["B", "4b", 0.3133, 0.1949, 0.7584], ["O", "2a", 0.1736, 0, 0.0827], ["O", "2a", 0.5668, 0, 0.2742], ["O", "4b", 0.1592, 0.831, 0.5587], ["O", "4b", 0.3253, 0.4248, 0.425], ["O", "4b", 0.3253, 0.2695, 0.9521], ["O", "4b", 0.4552, 0.1464, 0.7591]], "relaxed_in": "r²SCAN+rVV10", "starting_structure": "a measured one from the Crystallography Open Database", "before_relaxation": {"space_group": "Cm", "cell": {"a": 8.177, "b": 16.157, "c": 3.629, "beta": 101.4}, "sites": [["Ca", "4b", 0, 0.1137, 0], ["Ca", "4b", 0.1243, 0.3187, 0.3302], ["Pr", "2a", 0.3552, 0, 0.6677], ["B", "2a", 0.7386, 0, 0.3763], ["B", "4b", 0.3105, 0.1943, 0.755], ["O", "2a", 0.1802, 0, 0.0821], ["O", "2a", 0.5646, 0, 0.2779], ["O", "4b", 0.1572, 0.8301, 0.5591], ["O", "4b", 0.3236, 0.4261, 0.4243], ["O", "4b", 0.3249, 0.2696, 0.948], ["O", "4b", 0.4513, 0.1459, 0.7547]]}}, "values": {"volume_Å3_per_atom": 12.69, "density_g_per_cm3": 3.59, "formation_energy_eV_per_atom": -3.239, "band_gap_eV": 4.97, "least_direct_gap_eV": 4.97, "magnetic_order_without_4f_moments": "none"}, "measured": ["Measured at an unlisted temperature: a = 8.177 Å, b = 16.157 Å, c = 3.629 Å and β = 101.40° (Yu et al., CrystEngComm, 2013; COD 7209847). The relaxed volume is 2.8% smaller. In the measured cell, the relaxed fractional coordinates put every atom within 0.07 Å of its measured place."], "notes_on_the_results": {"notes": ["Relaxed Ca₄PrO(BO₃)₃: space group Cm, 18 atoms in the primitive cell, 12.69 Å³ per atom, 3.59 g/cm³", "Neighbours: Ca1 has 6 O at 2.28 to 2.40 Å [CaO₆ octahedron, angles 80 to 100°]. Ca2 has 8 O (6 at 2.32 to 2.59 and 2 at 2.92 to 2.95 Å). Pr has 6 O at 2.30 to 2.51 Å [PrO₆ octahedron, angles 74 to 105°; 2 more O at 3.11 Å]. B1 and B2 have 3 O at 1.37 to 1.39 Å. O1 has 2 Ca at 2.28 Å and 2 Pr at 2.30 and 2.31 Å. O2 has 1 B at 1.38 Å and 2 Pr at 2.43 and 2.51 Å. O3 and O4 have 1 B at 1.38 Å and 3 Ca at 2.32 to 2.51 Å. O5 has 1 B at 1.37 Å and 4 Ca (3 at 2.32 to 2.59 and 1 at 2.92 Å). O6 has 1 B at 1.39 Å, 2 Ca at 2.33 and 2.34 Å and 1 Pr at 2.47 Å. The shortest Ca–B distance is 2.75 Å, Ca–Ca 3.55 Å, Pr–Pr 3.60 Å and Ca–Pr 3.80 Å.", "Formation energy: −3.239 eV per atom, from fcc Ca (space group Fm-3m), double hcp Pr (space group P6_3/mmc), α-rhombohedral B (space group R-3m) and O₂ molecules.", "Holding 4f in the core leaves false steps in formation energy. Beyond La's own error against measurement, our sesquioxides in plain r²SCAN are bound too weakly by 0.4 eV for each Pr, 0.25 for Nd and 0.1 for Sm, and too strongly by up to 0.1 for Tb to Er and 0.2 for Tm. Gd's and Lu's, with 4f in the valence, are 0.15 and 0.2 too weak on that scale. The steps are smaller in alloys. The energy above competing phases mostly cancels these steps. A frozen 4f shell overstates the lanthanides' contraction. In our r²SCAN tests against measured cells, insulators' volumes were typically 2% too large with Pr or Nd and 1 to 2% too small with Dy to Tm, against 0.5% too large with Y, La or Lu. Pr's filled 4f level can really lie above the anions' bands, and narrow the gap greatly. Pr₂O₃'s measured optical gap is 3.9 eV (quoted by Boust et al., arXiv:2110.00400), while in our test HSE06 gave 5.3 with that shell frozen.", "Magnetism: no moments survive from a start with parallel spins. Pr's 4f moment is left out, since its 4f electrons are held in the core.", "Band gap (r²SCAN+rVV10): 4.97 eV, direct, at Γ."]}, "run_times": {"this_calculation": ["The learned potential PET-OMat, first guess at the structure, which DFT may not use (18 atoms): 13 s on 4 vCPUs (AMD EPYC).", "Our DFT code, r²SCAN+rVV10 single point, 2 runs (18 atoms): 18 s (48 k-points, spin-polarised) and 18 s (192 k-points) on 16 vCPUs (AMD EPYC).", "Our DFT code, r²SCAN+rVV10 relaxation (18 atoms, 48 k-points, 6 steps): 19 s on 16 vCPUs (AMD EPYC).", "Our DFT code, r²SCAN+rVV10 single point with band energies, 2 runs (18 atoms, 48 k-points): 10 s (bands at 20 k-points) and 14 s (bands at 94 k-points) on 16 vCPUs (AMD EPYC).", "Together these used 22 vCPU-minutes."]}}